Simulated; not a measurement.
{"formula": "Zr2InC", "space_group": "P6_3/mmc", "property": "the elastic constants, and the bulk, shear and Young's moduli", "method": {"name": "small strains, starting from the crystal as relaxed in vdW-DF-cx", "program": "VASP 6.6.1", "run_in": "vdW-DF-cx", "as_run": ["VASP strained the relaxed crystal, in vdW-DF-cx."], "in_general": "The cell is strained slightly along each independent direction, its atoms are relaxed, and the elastic constants are read from the stresses, in the ground state's own method and magnetic order. The moduli are Hill's means for a dense polycrystal at 0 K. They say how a perfect crystal gives at first, and nothing of when it yields or breaks. Our DFT code, VASP or ABINIT gives the forces and stresses, and our own scripts fit the constants to them. Outside our DFT code they also relax the atoms, and they correct VASP's stress for its cutoff."}, "notes": ["VASP strained the relaxed crystal, in vdW-DF-cx."], "values": {"bulk_modulus_in_GPa": 127, "shear_modulus_in_GPa": 88, "Young's_modulus_in_GPa": 215}, "structure": {"cell": {"a": 3.336, "c": 14.945}, "sites": [["Zr", "4f", "1/3", "2/3", 0.5826], ["In", "2c", "1/3", "2/3", 0.25], ["C", "2a", 0, 0, 0]], "relaxed_in": "vdW-DF-cx", "starting_structure": "a calculated one from the Materials Project"}, "notes_on_the_results": {"notes": ["Elastic constants in GPa (atoms relaxed under strains of about 2%, x along a and y in the plane of a and b): C₁₁ = 264, C₁₂ = 67.2, C₁₃ = 64.4, C₃₃ = 229, C₄₄ = 78.9.", "A polycrystal, by Hill's mean: bulk modulus 127 GPa, shear modulus 88.1 GPa, Young's modulus 215 GPa, Poisson's ratio 0.22."]}, "run_times": {"this_calculation": ["The learned potential PET-OMat, finite-difference Hessian to precondition DFT's relaxation, 4 runs (8 atoms): 9 to 11 s each on 4 vCPUs (AMD EPYC), summing to 41 s.", "VASP, vdW-DF-cx relaxation in a fixed cell for the elastic constants, 4 runs (8 atoms, 2,000 k-points, 3 steps): 7.5 to 47 min each on 16 vCPUs, summing to 1.7 h.", "Together these used 28 vCPU-hours."]}}